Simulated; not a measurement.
{"property": "core-level binding energies and their shifts (XPS)", "surface": "bare amorphous InGaZnO₄", "species": "SiH3(NiPr2) ((diisopropylamino)silane), adsorbed whole. Its Si is bonded to 1 O of the surface; its N is bonded to 1 In of the surface; 1 of its H is bonded to 1 Zn of the surface. Within the slab 2 In–O bonds opened and 1 In–O and 1 Zn–O bonds formed.", "structure_from": "r²SCAN+rVV10 in our DFT code relaxed it, after a search with a learned potential. It's the lowest structure found in which the adsorbate stays whole, but the search also met a lower product of a reaction. In that functional it lies at -1.79 eV from the clean slab and the free adsorbate.", "series": ["Core levels after adsorption of the monoaminosilanes on bare amorphous InGaZnO₄, changing the amino group"], "slab": "The slab was cut from a glass that the learned potential PET-MAD-S 1.6 quenched from the melt, and that r²SCAN+rVV10 relaxed to zero stress. Its lower part is held, and carries three split water molecules. That potential placed the water, and annealed the slab, and r²SCAN+rVV10 then chose among several forms. Here its cell has 51 O, 12 Zn, 12 In, 12 Ga, 23 H, Si, 6 C and N in all, on 1.16 nm², which makes 0.86 of the added species per nm². This is one patch of 1.2 nm² of one glass, whose sites differ from each other and from other patches'.", "definition": "A binding energy is the energy that takes one electron out of that atom's core shell, with the other electrons relaxed and the nuclei held, as in the main line of an X-ray photoelectron spectrum (XPS). It counts from the clean face's vacuum level, with the substrate's own lines held where they are on the clean face, as spectra are aligned in practice. A measured spectrum counts from the sample's Fermi level, and so lies several eV lower, so it's the distances between the lines here, the substrate's included, that compare with one. A shift is this line less the other, so that a positive one is a higher binding energy. Its initial-state part is the change in the depth of the shell's Kohn–Sham level without a hole, and its final-state part is the rest, which is negative where the hole is better screened. Satellites, multiplets and vibrations are left out.", "method": "Plane-wave PAW DFT in VASP 6.6.1, in r²SCAN, HSE06 and PBEsol, all on that one structure, with a cutoff of 450 eV, real-space projectors, Gaussian smearing of 0.05 eV, the Γ point, and the Coulomb kernel cut off across the vacuum. The PAW files are O, Zn, In_d, Ga_d, H, Si_GW, C and N_GW. Each energy is the difference of two self-consistent total energies, with and without the hole (ΔSCF). The hole is spherical and has no spin, and the rest of the core is frozen. The runs have no spin. The electron leaves the slab. Our own classical correction turns the thin slab, with a hole in every cell, into a thick solid with one hole. It treats the hole as a charge in a layered dielectric (after Komsa and Pasquarello, Phys. Rev. Lett. 110, 095505, 2013), whose permittivity is the slab's own answer to a field in r²SCAN. With a hole the bands' fillings are held, with few or no empty bands, so VASP's warnings of too few bands and of their order are expected. The energy is minimised until a step gains under 3 meV, or for at most 16 steps (twice, if those still gain over 30), in PBEsol from the ground state's orbitals, and then in each other functional from the last one's. That aims at the state which grows out of the ground state, though where the hole pulls an empty level down, electrons can drift into it. Charges are Bader's, from critic2, and count the hole's own. They're only a rough guide to a shift, since a hole makes its atom's basin swell, and the border between two atoms of one element moves easily. So a species' gain of Bader electrons overstates what the hole draws from the slab, most of all where its atom is bonded to the surface. A bond here is a distance within about 0.4 Å of the sum of two covalent radii. For H that is 0.3 Å, but one of the species' that bridges to the surface stays bonded until it's about a fifth further off than in the free molecule.", "scale": "The calculation gives only differences, so each functional is made to match one measured line of each element, which no shift depends on: Si 2p3/2 at 107.1 eV in SiH4 gas (our estimate from the 107.3 eV that Ozaki et al., 2016 give for Si 2p, which we take for the doublet's centre); N 1s at 405.52 eV in NH3 gas (as given by Jana and Herbert, 2023); C 1s at 290.84 eV in CH4 gas (as given by Wang and Chong, 2025); In 3d5/2 at 443.9 eV from the Fermi level in indium (as given by the X-Ray Data Booklet), with HSE06 made to match r²SCAN on InMe3 gas instead; O 1s at 539.9 eV in H2O gas (as given by Ozaki et al., 2016); Zn 2p3/2 at 1021.8 eV from the Fermi level in zinc (as given by the X-Ray Data Booklet), with HSE06 made to match r²SCAN on ZnMe2 gas instead; Ga 2p3/2 at 1116.4 eV from the Fermi level in gallium (as given by the X-Ray Data Booklet), with HSE06 made to match r²SCAN on GaMe3 gas instead. ", "known_errors": "Our lab check was on OH, water and small molecules on oxides, half of them on TiO₂. r²SCAN missed 14 measured shifts between two lines of one element in one sample by 0.30 eV on average, or 11% of their mean size (HSE06 by 0.31 eV and PBEsol by 0.29 eV), and by 1.1 at most, and had the right sign in 14 of the 14 of 0.2 eV or more. It missed 4 distances between lines of unlike elements by 0.34 eV on average, or 0.16% (HSE06 by 0.26 eV and PBEsol by 0.53 eV), and by 0.5 at most. That met our own marks. It had no case like this one, with such a species on this sort of substrate, so these values' errors may be larger. The scale of In, Zn and Ga is set in a metallic crystal, and carries over to other materials less well. On such scales r²SCAN's binding energies of gases were off from measurements by -0.1 to +0.1 eV for Sn, -1.2 to -0.3 eV for Ti, -1.1 to -0.3 eV for Cr, +0.3 to +0.4 eV for Fe and +0.2 to +0.9 eV for Co (at most 0.3%), and no other element was tested. A distance between such a line and another element's has that error too, and shifts between like compounds should be surer. On the molecules by which we chose the PAW files, r²SCAN's shifts differed on average from those of all-electron PySCF, whose whole core relaxes, by 0.18 eV for Si (7%; 6 molecules; 0.11 eV in the final-state part alone), 0.04 eV for N (1%; 8 molecules; 0.02 eV in the final-state part alone), 0.05 eV for C (1%; 10 molecules; 0.03 eV in the final-state part alone), 0.04 eV for In (2%; 3 molecules; 0.08 eV in the final-state part alone), 0.03 eV for O (2%; 8 molecules; 0.05 eV in the final-state part alone), 0.14 eV for Zn (6%; 3 molecules; 0.29 eV in the final-state part alone) and 0.04 eV for Ga (2%; 4 molecules; 0.29 eV in the final-state part alone). In tests on a few insulators and semiconductors, a line moved by 0.03 eV on average and 0.16 at most with the holes twice as far apart, at the same coverage (21 holes, in PBEsol); by 0.03 eV on average and 0.10 at most with a thicker slab (9 holes, in PBEsol); by 0.01 eV on average and 0.08 at most with a finer k-mesh (15 holes, in PBEsol); by 0.03 eV on average and 0.13 at most with a cutoff of 600 eV and exact projectors (9 holes, in r²SCAN). Between our thin slabs of one compound, the distance of the substrate's own lines from each other varies by up to about 0.4 eV (0.7 in SrTiO₃). No shift of a surface species from a free molecule was checked against measurements, and such a one also has the error of the face's vacuum level. The lines are for this coverage, and include the field of the species in the other cells. In three PBEsol tests outside metals, a quarter of the coverage moved a line by 0.14 to 0.37 eV, or 14 to 27% of the species' change to the vacuum level. A line also depends on its structure: bonds 0.02 Å shorter moved one molecule's Hf 4f by 0.22 eV.", "doubts_on_the_structure": ["It counts as whole, but has 1 Si–H bond stretched by over 18%, and so has gone part of the way to a reaction."], "not_calculated": "The lines of 3 further sorts of atom in or beside the species.", "substrate": {"about": "Its own lines are of a hole on one atom near the clean slab's middle, which is only 5 Å under its outermost atoms, moved by their initial-state shifts to the mean of that element's atoms there.", "binding_energy_eV": {"In 3d5/2": {"r²SCAN": 450.38, "HSE06": 450.5, "PBEsol": 450.19}, "Ga 2p3/2": {"r²SCAN": 1123.01, "HSE06": 1123.15, "PBEsol": 1122.76}, "Zn 2p3/2": {"r²SCAN": 1027.16, "HSE06": 1027.3, "PBEsol": 1027.0}, "O 1s": {"r²SCAN": 536.04, "HSE06": 536.05, "PBEsol": 536.09}}, "standard_deviation_of_those_atoms'_levels_in_r²SCAN_eV": {"In": 0.25, "Ga": 0.2, "Zn": 0.23, "O": 0.27}, "electronic_permittivity_in_the_slab's_middle_in_r²SCAN": 4.2, "change_of_the_vacuum_level_from_the_clean_face's_in_r²SCAN_eV": -1.47}, "lines": [{"line": "Si 2p3/2", "atom": "Si1", "which_is": "Si in SiH3(NiPr2), bonded to 3 H and N, and to O of the surface", "atoms_like_it_with_itself": 1, "bond_lengths_ang": {"H": [1.48, 1.48, 1.77], "N": [1.95], "surface O": [1.67]}, "height_over_the_clean_face's_outermost_heavy_atom_ang": 0.5, "binding_energy_eV": {"r²SCAN": 107.27, "HSE06": 107.38, "PBEsol": 107.11}, "shifts": [{"from": "free SiH3(NiPr2)'s Si bonded to 3 H and N", "eV": {"r²SCAN": 0.86, "HSE06": 0.94, "PBEsol": 0.73}, "initial-state_part_in_r²SCAN_eV": 2.24, "final-state_part_in_r²SCAN_eV": -1.38}], "in_r²SCAN": {"bader_charge_without_and_with_the_hole_e": [2.82, 2.28], "species'_gain_of_bader_electrons_with_the_hole": 0.37, "correction_for_the_hole's_images_already_included_eV": 2.96}}, {"line": "N 1s", "atom": "N2", "which_is": "N in SiH3(NiPr2), bonded to 2 C and Si, and to In of the surface", "atoms_like_it_with_itself": 1, "bond_lengths_ang": {"C": [1.5, 1.51], "Si": [1.95], "surface In": [2.21]}, "height_over_the_clean_face's_outermost_heavy_atom_ang": 1.3, "binding_energy_eV": {"r²SCAN": 404.62, "HSE06": 404.76, "PBEsol": 404.74}, "shifts": [{"from": "free SiH3(NiPr2)'s N bonded to 2 C and Si", "eV": {"r²SCAN": 0.98, "HSE06": 1.09, "PBEsol": 0.94}, "initial-state_part_in_r²SCAN_eV": 2.57, "final-state_part_in_r²SCAN_eV": -1.59}], "in_r²SCAN": {"bader_charge_without_and_with_the_hole_e": [-1.34, -1.26], "species'_gain_of_bader_electrons_with_the_hole": 0.3, "correction_for_the_hole's_images_already_included_eV": 3.08}}, {"line": "C 1s", "atom": "C3", "which_is": "C in SiH3(NiPr2), bonded to H, N and 2 C", "atoms_like_it_with_itself": 2, "bond_lengths_ang": {"H": [1.1], "N": [1.51], "C": [1.53, 1.53]}, "height_over_the_clean_face's_outermost_heavy_atom_ang": 1.8, "binding_energy_eV": {"r²SCAN": 292.05, "HSE06": 292.16, "PBEsol": 292.04}, "shifts": [{"from": "free SiH3(NiPr2)'s C bonded to H, N and 2 C", "eV": {"r²SCAN": 0.69, "HSE06": 0.75, "PBEsol": 0.61}, "initial-state_part_in_r²SCAN_eV": 1.71, "final-state_part_in_r²SCAN_eV": -1.02}], "in_r²SCAN": {"bader_charge_without_and_with_the_hole_e": [0.32, -0.73], "species'_gain_of_bader_electrons_with_the_hole": 0.17, "range_of_the_like_atoms'_initial-state_shifts_from_this_one_eV": [0.0, 0.1], "correction_for_the_hole's_images_already_included_eV": 3.18}}, {"line": "C 1s", "atom": "C4", "which_is": "C in SiH3(NiPr2), bonded to 3 H and C", "atoms_like_it_with_itself": 3, "bond_lengths_ang": {"H": [1.09, 1.09, 1.09], "C": [1.53]}, "height_over_the_clean_face's_outermost_heavy_atom_ang": 3.2, "binding_energy_eV": {"r²SCAN": 291.05, "HSE06": 291.11, "PBEsol": 291.01}, "shifts": [{"from": "free SiH3(NiPr2)'s C bonded to 3 H and C", "eV": {"r²SCAN": 0.74, "HSE06": 0.8, "PBEsol": 0.67}, "initial-state_part_in_r²SCAN_eV": 1.6, "final-state_part_in_r²SCAN_eV": -0.86}], "in_r²SCAN": {"bader_charge_without_and_with_the_hole_e": [0.04, -1.1], "species'_gain_of_bader_electrons_with_the_hole": 0.17, "range_of_the_like_atoms'_initial-state_shifts_from_this_one_eV": [-0.21, 0.05], "correction_for_the_hole's_images_already_included_eV": 3.34}}, {"line": "C 1s", "atom": "C5", "which_is": "C in SiH3(NiPr2), bonded to 3 H and C", "atoms_like_it_with_itself": 1, "bond_lengths_ang": {"H": [1.09, 1.09, 1.1], "C": [1.52]}, "height_over_the_clean_face's_outermost_heavy_atom_ang": 1.4, "binding_energy_eV": {"r²SCAN": 291.19, "HSE06": 291.27, "PBEsol": 291.09}, "shifts": [{"from": "free SiH3(NiPr2)'s C bonded to 3 H and C", "eV": {"r²SCAN": 0.89, "HSE06": 0.95, "PBEsol": 0.75}, "initial-state_part_in_r²SCAN_eV": 2.0, "final-state_part_in_r²SCAN_eV": -1.11}], "in_r²SCAN": {"bader_charge_without_and_with_the_hole_e": [0.01, -1.11], "species'_gain_of_bader_electrons_with_the_hole": 0.12, "correction_for_the_hole's_images_already_included_eV": 3.11}}, {"line": "In 3d5/2", "atom": "In6", "which_is": "surface In bonded to 3 O, and to N of the species", "atoms_like_it_with_itself": 1, "bond_lengths_ang": {"O": [1.97, 2.05, 2.14], "species N": [2.21]}, "height_over_the_clean_face's_outermost_heavy_atom_ang": -0.7, "binding_energy_eV": {"r²SCAN": 451.0, "HSE06": 451.12, "PBEsol": 450.82}, "shifts": [{"from": "the substrate's own line", "eV": {"r²SCAN": 0.62, "HSE06": 0.62, "PBEsol": 0.62}, "initial-state_part_in_r²SCAN_eV": 0.61, "final-state_part_in_r²SCAN_eV": 0.01}], "in_r²SCAN": {"bader_charge_without_and_with_the_hole_e": [1.78, 2.17], "correction_for_the_hole's_images_already_included_eV": 2.89}}, {"line": "O 1s", "atom": "O7", "which_is": "surface O bonded to Zn and In, and to Si of the species", "atoms_like_it_with_itself": 1, "bond_lengths_ang": {"Zn": [1.94], "In": [2.14], "species Si": [1.67]}, "height_over_the_clean_face's_outermost_heavy_atom_ang": -0.9, "binding_energy_eV": {"r²SCAN": 537.14, "HSE06": 537.14, "PBEsol": 537.15}, "shifts": [{"from": "the substrate's own line", "eV": {"r²SCAN": 1.1, "HSE06": 1.09, "PBEsol": 1.07}, "initial-state_part_in_r²SCAN_eV": 0.66, "final-state_part_in_r²SCAN_eV": 0.44}], "in_r²SCAN": {"bader_charge_without_and_with_the_hole_e": [-1.46, -0.88], "correction_for_the_hole's_images_already_included_eV": 2.85}}, {"line": "Zn 2p3/2", "atom": "Zn8", "which_is": "surface Zn bonded to H and 3 O", "atoms_like_it_with_itself": 1, "bond_lengths_ang": {"H": [1.62], "O": [1.92, 1.97, 2.09]}, "height_over_the_clean_face's_outermost_heavy_atom_ang": -1.6, "binding_energy_eV": {"r²SCAN": 1027.26, "HSE06": 1027.37, "PBEsol": 1027.13}, "shifts": [{"from": "the substrate's own line", "eV": {"r²SCAN": 0.1, "HSE06": 0.07, "PBEsol": 0.13}, "initial-state_part_in_r²SCAN_eV": 0.27, "final-state_part_in_r²SCAN_eV": -0.17}], "in_r²SCAN": {"bader_charge_without_and_with_the_hole_e": [1.18, 1.75], "correction_for_the_hole's_images_already_included_eV": 2.75}}, {"line": "Zn 2p3/2", "atom": "Zn9", "which_is": "surface Zn bonded to 4 O", "atoms_like_it_with_itself": 1, "bond_lengths_ang": {"O": [1.92, 1.96, 1.99, 2.1]}, "height_over_the_clean_face's_outermost_heavy_atom_ang": -1.7, "binding_energy_eV": {"r²SCAN": 1027.19, "HSE06": 1027.31, "PBEsol": 1027.09}, "shifts": [{"from": "the substrate's own line", "eV": {"r²SCAN": 0.03, "HSE06": 0.02, "PBEsol": 0.1}, "initial-state_part_in_r²SCAN_eV": -0.12, "final-state_part_in_r²SCAN_eV": 0.15}], "in_r²SCAN": {"bader_charge_without_and_with_the_hole_e": [1.31, 1.9], "correction_for_the_hole's_images_already_included_eV": 2.7}}], "agreement_of_the_functionals": {"shifts_whose_sign_they_agree_on": 7, "shifts_whose_sign_they_disagree_on": 0, "other_shifts_within_0.1_eV_of_zero_in_one_or_more": 2, "their_mean_span": "0.11 eV, or 17% of the shifts' mean size"}, "clean_face's_top_atoms'_binding_energies_in_r²SCAN_eV": ["Zn bonded to 3 O, 3.0 Å deep: 1027.48", "Zn bonded to 3 O, 1.9 Å deep: 1028.13", "O bonded to Ga and In, 0.0 Å deep: 535.19", "In bonded to 4 O, 1.1 Å deep: 450.23", "O bonded to 2 Ga and Zn, 3.1 Å deep: 536.43", "O bonded to Zn and 2 Ga, 0.9 Å deep: 537.14", "O bonded to Ga, Zn and In, 2.0 Å deep: 536.06", "O bonded to Ga, Zn and In, 2.1 Å deep: 536.50", "O bonded to 3 Ga, 2.8 Å deep: 535.98", "O bonded to 3 Ga, 1.5 Å deep: 537.15", "O bonded to 2 Ga, 0.4 Å deep: 535.70"], "structure": {"about": "In Å, with z along the outward normal. The atoms with lines are numbered, and the rest of the species and the slab's nearest atoms follow.", "cell_ang": [[10.829, 0.0, 0.0], [0.318, 10.751, 0.0], [0.0, 0.0, 26.0]], "atoms": ["Si1 0.00 0.00 0.00", "N2 1.29 1.22 0.82", "C3 2.49 0.47 1.34", "C4 2.27 -0.17 2.71", "C5 0.36 3.52 0.97", "In6 1.80 1.92 -1.21", "O7 0.92 -0.02 -1.39", "Zn8 -2.00 -0.87 -2.04", "Zn9 0.34 -3.78 -2.21", "H -1.23 -1.10 -0.64", "H -1.09 1.00 0.10", "H 0.16 -1.08 0.99", "C 3.76 1.32 1.39", "C 0.80 2.28 1.75", "C -0.33 1.83 2.69", "H 2.19 0.59 3.49", "H 1.38 -0.80 2.73", "H 3.13 -0.80 2.95", "H 2.65 -0.34 0.62", "H 3.68 2.12 2.12", "H 4.00 1.78 0.42", "H 4.60 0.70 1.68", "H 1.65 2.57 2.37", "H -0.46 3.27 0.29", "H 1.20 3.95 0.41", "H 0.00 4.31 1.63", "H -0.11 0.88 3.16", "H -0.46 2.58 3.47", "H -1.27 1.74 2.15", "O 2.05 -2.93 -2.09", "O -1.95 0.92 -2.77", "Zn 1.25 -1.32 -2.79", "O -0.92 -4.89 -1.21", "O -3.92 -1.02 -2.45", "O 3.55 2.76 -1.52", "O 0.62 -5.46 -3.21", "O 0.32 2.62 -2.46", "O -0.63 -2.11 -3.02", "Ga -0.62 -6.43 -2.29", "Ga -4.31 -2.78 -2.19", "O -2.52 -6.67 -2.08", "Ga -1.07 -2.22 -4.79", "Ga 4.43 2.53 -3.06", "O -3.00 -3.80 -3.17", "Zn 3.44 -3.27 -3.26", "Ga -2.74 -4.82 -1.61", "In -0.47 1.33 -4.19", "O -1.01 -0.43 -5.32", "In -4.63 0.26 -4.00", "O 2.01 -1.06 -4.54"]}, "run_times": ["the ground state of a slab in VASP, in PBEsol and then r²SCAN and then HSE06, with its answer to a field (118 atoms): 1,930 s on 16 vCPUs (Intel Xeon).", "a core hole of a slab in VASP, in PBEsol and then r²SCAN and then HSE06, 9 runs (118 atoms): 969 to 1,376 s each on 16 vCPUs (AMD EPYC, Intel Xeon)."]}